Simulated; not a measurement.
{"formula": "Ca4FeN4", "space_group": "Ibca", "property": "effective masses", "method": {"name": "r²SCAN without spin–orbit coupling or phonons, as the bare bands' conductivity masses, averaged over each edge's carriers at 300 K", "program": "The DFT code and BoltzTraP2 26.3.1"}, "notes": ["A carrier's mass is the harmonic mean over directions.", "The distance to the next band is the least at one k-point, among the states within 0.1 eV of the edge.", "The moments are held in their order, which a real crystal may have lost at 300 K. Another order, even of nearly the same energy, can halve or double a heavy mass.", "Coordinates of k are in the reciprocal axes of the conventional cell.", "The remaining notes are on the crystal's structure and ground state.", "r²SCAN can choose the wrong magnetic order, or give one to a crystal that really has none."], "caution": "Some of these results are doubtful; see the notes after them.", "structure": {"cell": {"a": 6.826, "b": 6.938, "c": 22.241}, "sites": [["Ca", "8d", 0.25, 0.0021, 0], ["Ca", "8e", 0, 0.25, 0.1107], ["Ca", "16f", 0.1711, 0.1022, 0.3067], ["Fe", "8e", 0, 0.25, 0.4217], ["N", "8e", 0, 0.25, 0.2205], ["N", "8e", 0, 0.25, 0.4992], ["N", "16f", 0.1501, 0.1, 0.8826]], "relaxed_in": "r²SCAN", "starting_structure": "a calculated one from the Open Quantum Materials Database"}, "values": {"electron_mass_mₑ": 6.2, "electron_masses_by_direction_mₑ": {"along b": 3.5, "along a": 6.9, "along c": 18}, "electron_density_of_states_mass_mₑ": 8.9, "effective_density_of_conduction_states_at_300_K_per_cm3": 6.7e+20, "conduction_bottom_at": "near k = (0.44, 0.04, 1)", "distance_to_the_next_conduction_band_of_its_spin_eV": 0.0, "hole_mass_mₑ": 1.9, "hole_masses_by_direction_mₑ": {"along b": 0.9, "along a": 2.6, "along c": 16}, "hole_density_of_states_mass_mₑ": 2.3, "effective_density_of_valence_states_at_300_K_per_cm3": 8.7e+19, "valence_top_at": "zone-boundary point k = (0, 0, 1)", "distance_to_the_next_valence_band_of_its_spin_eV": 0.1}, "ground_state": {"method": "r²SCAN", "program": "dft", "energy_above_hull_meV_per_atom": 0, "magnetic_order": "antiferromagnetic"}, "notes_on_the_results": {"notes": ["The conduction band comes within 0.02 eV of its bottom at the zone-boundary point k = (0.5, 0, 0.5) too.", "HSE06 puts the conduction bottom near k = (0.4, 0.33, 1), so the electrons' masses may differ from these.", "The remaining notes are on the crystal's structure and ground state.", "Without a U, the gap in r²SCAN of a compound with moments on an open d shell can be several times too narrow."], "on_the_method": {"known_error": "We have no test on magnets or on bands as narrow as its electrons', whose masses depend strongly on the functional, and whose real carriers often hop as small polarons."}}, "run_times": {"this_property": ["r²SCAN single point with band energies, 6 runs (36 atoms, 72 k-points, spin-polarised): from 34 s (bands at 1 k-point) to 2.8 min (bands at 320 k-points) on 16 vCPUs (AMD EPYC), summing to 11 min.", "BoltzTraP2, band interpolation and Boltzmann transport (36 atoms, 20 bands, 508 irreducible k-points): 10 s on 4 vCPUs (AMD EPYC).", "Together these used 3.0 vCPU-hours."]}}